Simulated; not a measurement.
{"series": "A metal's adatom takes a ligand from the terrace and desorbs (the metal and its face: Nb on Nb(110); the element that it takes: Cl; the atoms of that element that it already has: 0; its other ligands, which are O atoms: 1)", "what_changes": "the atoms of that element on the cell's terrace", "about": "These values are gathered from the members' own records, and the series may have further members that aren't given here. A pair of members is compared in the methods that have both. The methods disagree on it if two put it in opposite orders, each by more than any stated margin, and it's otherwise too close to tell if one is within that margin. Signs are counted likewise. A percentage is null where the mean size is within the margin. Agreement between methods doesn't show that they're right.", "quantities": [{"quantity": "the barrier to the ligand's uptake, from the lowest earlier minimum, in eV", "methods_and_checks": ["Plane-wave PAW DFT on slabs in the DFT code, with no zero-point terms. A learned potential proposed the structures, r²SCAN+rVV10 converged them, and any other method is a single point on those. This sort of step hasn't been checked against measurements. In a related check of 14 measured bonds of H, O, Cl and I atoms to metals, r²SCAN+rVV10 overbound by a mean 12% (28% in the four with a halogen), where RPBE erred by 5%. RPBE has no dispersion term, so can put a state that dispersion binds, as it does a large adsorbed molecule, far too high. The methods' agreement is therefore also counted without it. Each member's path starts from just one arrangement. So a difference of several tenths of an eV, or as much as a barrier itself, may only reflect the side from which the ligand comes, or a missed path."], "members": [{"member": "1", "note": "Its own record lists a doubt. The barrier's saddle is that of the approach across the terrace, with the new bond's atoms still 5.1 Å apart. The new bond forms over another saddle than the barrier's, which r²SCAN+rVV10 puts at +0.33 eV from the surface before the step.", "r²SCAN+rVV10": 0.43, "rev-vdW-DF2": 0.36, "RPBE": 0.29}, {"member": "4", "note": "Its own record lists a doubt. The barrier's saddle is that of the approach across the terrace, with the new bond's atoms still 4.4 Å apart. The new bond forms over another saddle than the barrier's, which r²SCAN+rVV10 puts at +0.41 eV from the surface before the step.", "r²SCAN+rVV10": 0.44, "rev-vdW-DF2": 0.39, "RPBE": 0.34}, {"member": "6", "note": "Its own record lists a doubt. The barrier's saddle is that of the approach across the terrace, with the new bond's atoms still 4.3 Å apart.", "r²SCAN+rVV10": 0.43, "rev-vdW-DF2": 0.35, "RPBE": 0.32}], "agreement": {"margin": 0.03, "all methods but RPBE": {"on_each_member's_sign": {"agree": 3, "disagree": 0}, "on_each_pair's_order": {"agree": 0, "disagree": 0, "too_close_to_tell": 3}}, "all methods": {"on_each_member's_sign": {"agree": 3, "disagree": 0}, "on_each_pair's_order": {"agree": 0, "disagree": 0, "too_close_to_tell": 3}}, "rev-vdW-DF2 against r²SCAN+rVV10": {"on_each_member's_sign": {"agree": 3, "disagree": 0}, "on_each_pair's_order": {"agree": 0, "disagree": 0, "too_close_to_tell": 3}, "mean_difference": -0.0667, "mean_absolute_difference_as_percent_of_the_mean_size": 15.4, "mean_absolute_difference_in_changes_between_members_as_percent_of_their_mean_size": null}, "RPBE against r²SCAN+rVV10": {"on_each_member's_sign": {"agree": 3, "disagree": 0}, "on_each_pair's_order": {"agree": 0, "disagree": 0, "too_close_to_tell": 3}, "mean_difference": -0.117, "mean_absolute_difference_as_percent_of_the_mean_size": 26.9, "mean_absolute_difference_in_changes_between_members_as_percent_of_their_mean_size": null}}}, {"quantity": "the reaction energy of the ligand's uptake, to the lowest adsorbed product found, in eV", "methods_and_checks": ["Plane-wave PAW DFT on slabs in the DFT code, with no zero-point terms. A learned potential proposed the structures, r²SCAN+rVV10 converged them, and any other method is a single point on those. This sort of step hasn't been checked against measurements. In a related check of 14 measured bonds of H, O, Cl and I atoms to metals, r²SCAN+rVV10 overbound by a mean 12% (28% in the four with a halogen), where RPBE erred by 5%. RPBE has no dispersion term, so can put a state that dispersion binds, as it does a large adsorbed molecule, far too high. The methods' agreement is therefore also counted without it."], "members": [{"member": "1", "note": "Its own record lists a doubt.", "r²SCAN+rVV10": -0.01, "rev-vdW-DF2": -0.05, "RPBE": 0.02}, {"member": "4", "note": "Its own record lists a doubt.", "r²SCAN+rVV10": -0.11, "rev-vdW-DF2": -0.15, "RPBE": -0.12}, {"member": "6", "note": "Its own record lists a doubt.", "r²SCAN+rVV10": -0.14, "rev-vdW-DF2": -0.17, "RPBE": -0.08}], "agreement": {"margin": 0.03, "all methods but RPBE": {"on_each_member's_sign": {"agree": 2, "disagree": 0, "too_close_to_tell": 1}, "on_each_pair's_order": {"agree": 2, "disagree": 0, "too_close_to_tell": 1}}, "all methods": {"on_each_member's_sign": {"agree": 2, "disagree": 0, "too_close_to_tell": 1}, "on_each_pair's_order": {"agree": 2, "disagree": 0, "too_close_to_tell": 1}}, "rev-vdW-DF2 against r²SCAN+rVV10": {"on_each_member's_sign": {"agree": 2, "disagree": 0, "too_close_to_tell": 1}, "on_each_pair's_order": {"agree": 2, "disagree": 0, "too_close_to_tell": 1}, "mean_difference": -0.0367, "mean_absolute_difference_as_percent_of_the_mean_size": 42.3, "mean_absolute_difference_in_changes_between_members_as_percent_of_their_mean_size": 7.7}, "RPBE against r²SCAN+rVV10": {"on_each_member's_sign": {"agree": 2, "disagree": 0, "too_close_to_tell": 1}, "on_each_pair's_order": {"agree": 2, "disagree": 0, "too_close_to_tell": 1}, "mean_difference": 0.0267, "mean_absolute_difference_as_percent_of_the_mean_size": 38.5, "mean_absolute_difference_in_changes_between_members_as_percent_of_their_mean_size": 53.8}}}, {"quantity": "the desorption energy of the lowest adsorbed product found, in eV", "methods_and_checks": ["Plane-wave PAW DFT on slabs in the DFT code, with no zero-point terms. A learned potential proposed the structures, r²SCAN+rVV10 converged them, and any other method is a single point on those. This sort of step hasn't been checked against measurements. In a related check of 14 measured bonds of H, O, Cl and I atoms to metals, r²SCAN+rVV10 overbound by a mean 12% (28% in the four with a halogen), where RPBE erred by 5%. RPBE has no dispersion term, so can put a state that dispersion binds, as it does a large adsorbed molecule, far too high. The methods' agreement is therefore also counted without it."], "members": [{"member": "1", "note": "Its own record lists a doubt.", "r²SCAN+rVV10": 6.0, "rev-vdW-DF2": 5.7, "RPBE": 4.18}, {"member": "4", "note": "Its own record lists a doubt.", "r²SCAN+rVV10": 5.91, "rev-vdW-DF2": 5.64, "RPBE": 4.06}, {"member": "6", "note": "Its own record lists a doubt.", "r²SCAN+rVV10": 5.74, "rev-vdW-DF2": 5.46, "RPBE": 3.72}], "agreement": {"margin": 0.03, "all methods but RPBE": {"on_each_member's_sign": {"agree": 3, "disagree": 0}, "on_each_pair's_order": {"agree": 3, "disagree": 0}}, "all methods": {"on_each_member's_sign": {"agree": 3, "disagree": 0}, "on_each_pair's_order": {"agree": 3, "disagree": 0}}, "rev-vdW-DF2 against r²SCAN+rVV10": {"on_each_member's_sign": {"agree": 3, "disagree": 0}, "on_each_pair's_order": {"agree": 3, "disagree": 0}, "mean_difference": -0.283, "mean_absolute_difference_as_percent_of_the_mean_size": 4.8, "mean_absolute_difference_in_changes_between_members_as_percent_of_their_mean_size": 11.5}, "RPBE against r²SCAN+rVV10": {"on_each_member's_sign": {"agree": 3, "disagree": 0}, "on_each_pair's_order": {"agree": 3, "disagree": 0}, "mean_difference": -1.9, "mean_absolute_difference_as_percent_of_the_mean_size": 32.2, "mean_absolute_difference_in_changes_between_members_as_percent_of_their_mean_size": 76.9}}}, {"quantity": "the reaction energy, to the product in the gas, in eV", "methods_and_checks": ["Plane-wave PAW DFT on slabs in the DFT code, with no zero-point terms. A learned potential proposed the structures, r²SCAN+rVV10 converged them, and any other method is a single point on those. This sort of step hasn't been checked against measurements. In a related check of 14 measured bonds of H, O, Cl and I atoms to metals, r²SCAN+rVV10 overbound by a mean 12% (28% in the four with a halogen), where RPBE erred by 5%. RPBE has no dispersion term, so can put a state that dispersion binds, as it does a large adsorbed molecule, far too high. The methods' agreement is therefore also counted without it."], "members": [{"member": "1", "note": "Its own record lists a doubt.", "r²SCAN+rVV10": 5.99, "rev-vdW-DF2": 5.65, "RPBE": 4.2}, {"member": "4", "note": "Its own record lists a doubt.", "r²SCAN+rVV10": 5.81, "rev-vdW-DF2": 5.49, "RPBE": 3.94}, {"member": "6", "note": "Its own record lists a doubt.", "r²SCAN+rVV10": 5.6, "rev-vdW-DF2": 5.28, "RPBE": 3.63}], "agreement": {"margin": 0.03, "all methods but RPBE": {"on_each_member's_sign": {"agree": 3, "disagree": 0}, "on_each_pair's_order": {"agree": 3, "disagree": 0}}, "all methods": {"on_each_member's_sign": {"agree": 3, "disagree": 0}, "on_each_pair's_order": {"agree": 3, "disagree": 0}}, "rev-vdW-DF2 against r²SCAN+rVV10": {"on_each_member's_sign": {"agree": 3, "disagree": 0}, "on_each_pair's_order": {"agree": 3, "disagree": 0}, "mean_difference": -0.327, "mean_absolute_difference_as_percent_of_the_mean_size": 5.6, "mean_absolute_difference_in_changes_between_members_as_percent_of_their_mean_size": 5.1}, "RPBE against r²SCAN+rVV10": {"on_each_member's_sign": {"agree": 3, "disagree": 0}, "on_each_pair's_order": {"agree": 3, "disagree": 0}, "mean_difference": -1.88, "mean_absolute_difference_as_percent_of_the_mean_size": 32.4, "mean_absolute_difference_in_changes_between_members_as_percent_of_their_mean_size": 46.2}}}]}